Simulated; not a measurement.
{"fragment": "SiH3N(CH3)2", "formula": "SiC2H9N", "face": "ZrSi₂(021)", "about": "Part of a network of reactions for the thermal atomic layer deposition of ZrSi2 on itself. The slab was cut from the crystal at rev-vdW-DF2's lattice (a = 3.698, b = 14.789, c = 3.674 Å), and is 8.9 Å thick, with its lowest 56% of atoms held and Si outermost. In rev-vdW-DF2 it had the lowest surface energy, by only 2.8%, of 36 endings of 9 low-index faces that aren't polar, each in its smallest cell, at chemical potentials midway between those of the film's equilibria with its two neighbouring solids. In rev-vdW-DF2's tests of this slab with Cl, CO and an adatom, a finer k-mesh than the energies' moved an energy of adsorption by up to 0.02 eV (1.3%), a wider cell (where the site was the same) by 0.03 eV (2.3%), and more held layers by 0.10 eV (7.1%), where the percentages are of those energies' mean size. By rev-vdW-DF2's static energies this ending would take up more Si even at the film's Si-poor limit, so a lone fragment here binds to a face that would probably be partly covered.", "method": "Plane-wave PAW DFT. rev-vdW-DF2 made the structures and vibrations, from starts that learned potentials proposed, and r²SCAN+rVV10, optB88-vdW and RPBE are single points on those structures. optB88-vdW is close kin to rev-vdW-DF2, so their agreement shows little, and RPBE has no dispersion, so it binds large fragments too weakly. A star marks what is adsorbed. Each fragment is alone in its cell on a clean face, where a film that grows is crowded and rough. Energies are electronic, with no zero-point energy unless they say so. The slab is Zr18Si36, with its lowest 30 atoms held, in a cell of 0.92 nm² by 27.5 Å, with a dipole correction. Its k-mesh is 2×2 shifted for structures and 3×3 for energies, which are extrapolated from a Gaussian smearing of 0.2 eV. Each energy had a search for lower electronic states. rev-vdW-DF2's also tested for a magnet, and the other methods have spin only where it found one. Free molecules and solids were relaxed in rev-vdW-DF2 too, in cells and meshes of their own, and each method has one cutoff for them and the slab. Atoms count as bonded within 1.22 times the sum of their covalent radii plus 0.1 Å, and hollows of different stacking aren't told apart. Wavenumbers are with the slab held still, so by the reduced mass the stretch of a bond to one of its atoms is too low, by up to about half where that atom is much the lighter.", "search": "The learned potential PET-MAD relaxed 112 starts, which were made by bringing the free molecule down onto the face, so a form that lies behind a barrier isn't among them. It then tried 64 changes to the lowest. Another learned potential relaxed 144 more starts. DFT relaxed 6 of the proposed structures. Its state came from none of those searches' starts, but from a second search or a saddle's descent.", "known_errors": ["Against 9 binding energies of H, O and small molecules on Ru, Rh and Ir, derived from measurements, the mean absolute error was 0.33 eV (29% of the mean size) in rev-vdW-DF2, 0.49 (43%) in r²SCAN+rVV10, 0.33 (29%) in optB88-vdW and 0.29 (25%) in RPBE. In rev-vdW-DF2, all of them were too strong. RPBE's error is mostly that of NH₃ and two alkanes, which it binds too weakly or not at all. In rev-vdW-DF2, 7 differences between them of over 0.2 eV (0.61 on average) were 25% off, and 100% had the right sign. So rev-vdW-DF2 missed our pass mark (0.2 eV and 25%, with differences under 50% off and 85% right in sign). Trends between faces are barely tested. No measured case had a halogen, a precursor or a large ligand, or was on Mo or a compound.", "A random 75 early fragments were searched again, about three times as hard and from another seed. In rev-vdW-DF2 that found a state over 0.1 eV lower (3% of a mean formation energy) in 6 of them, by at most 0.8 eV. The larger ones among them had had about 50 to 65 starts on PET-MAD, where later ones have 112."], "adsorption_energy_eV": {"reaction": "SiH3N(CH3)2(g) → SiH3N(CH3)2*", "rev-vdW-DF2": -1.38, "r²SCAN+rVV10": -1.54, "optB88-vdW": -1.26, "RPBE": -0.08, "range": "1.46 eV, 137% of their mean size (0.28 eV without RPBE)", "signs": "agree"}, "formation_energy_eV": {"reaction": "2 CH4(g) + NH3(g) + SiH4(g) → SiH3N(CH3)2* + 3 H2(g)", "rev-vdW-DF2": 0.24, "r²SCAN+rVV10": 0.31, "optB88-vdW": 0.32, "RPBE": 2.05, "range": "1.81 eV, 248% of their mean size (0.08 eV without RPBE)", "signs": "agree"}, "desorption": {"about": "Whole, by detailed balance with an ideal gas, assuming that every collision sticks with no barrier, on 15 sites a nm². It may react sooner. The adsorbate's atoms vibrate harmonically on a rigid slab, with imaginary modes and those under 50 cm⁻¹ raised to that, which understates the entropy of what is loosely bound.", "°C": [200, 300, 400], "rev-vdW-DF2_zero_point_change_on_adsorbing_eV": 0.04, "free_energy_of_adsorption_at_10_Pa_eV": {"rev-vdW-DF2": [0.11, 0.42, 0.72], "r²SCAN+rVV10": [-0.05, 0.26, 0.56], "optB88-vdW": [0.23, 0.54, 0.84]}, "log10_rate_constant_per_s": {"rev-vdW-DF2": [5.2, 7.6, 9.3], "r²SCAN+rVV10": [3.4, 6.2, 8.1], "optB88-vdW": [6.4, 8.7, 10.2], "range": [3.0, 2.5, 2.1]}, "unbound_at_this_structure_or_too_weakly_bound_for_a_rate_in": ["RPBE"]}, "in_rev-vdW-DF2": {"bonded": "N to 1 Si; Si to 2 Si and 2 Zr; H to 1 Zr (×2)", "bonds_to_the_slab_Å": {"N5–Si(s)": [1.95], "Si10–Si(s)": [2.4, 2.59], "Si10–Zr(s)": [2.94, 2.94], "H11–Zr(s)": [2.06], "H13–Zr(s)": [2.06]}, "own_bonds_Å": {"C1–N5": 1.48, "N5–C6": 1.48, "N5–Si10": 1.92, "Si10–H11": 1.64, "Si10–H12": 1.51, "Si10–H13": 1.65}, "bader_charge_e": -0.65, "bader_charges_e": {"C1": 0.28, "N5": -1.5, "C6": 0.28, "Si10": 2.02}, "work_function_eV": {"clean": 4.95, "with_it": 4.01}, "d_band_centre_of_the_bonded_atoms_when_clean_eV": 1.29, "largest_move_of_a_slab_atom_Å": 0.26, "wavenumbers_cm-1": "121 135 145 198 205 207 236 262 347 377 442 511 570 726 766 774 883 1008 1073 1095 1144 1195 1223 1229 1355 1385 1405 1416 1420 1422 1437 1442 2060 2917 2921 2987 2988 3009 3013", "poses_and_their_eV_above_it_on_the_structures_mesh": [["N to 1 Si; Si to 2 Si and 2 Zr; H to 1 Zr (×2)", 0.0], ["N to 1 Si; Si to 1 Si and 2 Zr; H to 1 Zr (×2)", 0.23], ["N to 1 Si; Si to 1 Si and 1 Zr; H to 1 Si and 1 Zr", 0.48], ["N to 1 Si", 0.57], ["N to 1 Si; Si to 1 Si and 1 Zr; H to 1 Zr", 0.58]], "structure_Å": "C1 0.00 0.00 2.06; H2 0.26 -0.15 3.12; H3 -0.92 0.61 1.99; H4 -0.20 -0.97 1.60; N5 1.12 0.69 1.38; C6 1.33 1.99 2.06; H7 1.57 1.81 3.12; H8 0.42 2.61 1.99; H9 2.16 2.55 1.60; Si10 2.70 -0.37 1.12; H11 3.49 1.05 0.85; H12 3.10 -0.63 2.55; H13 1.69 -1.63 0.85; Si(s) 1.07 0.73 -0.57; Zr(s) 1.82 -1.97 -1.18; Zr(s) 3.85 1.05 -1.18; Si(s) 4.48 -1.56 0.05"}, "run_times": ["a search for a fragment's poses with the learned potential PET-MAD (67 atoms): 600 s on 16 vCPUs (AMD EPYC).", "relaxations with a learned potential, and not DFT (67 atoms): 22 s on one shared H100.", "rev-vdW-DF2 relaxation of a slab, 7 runs (54 to 67 atoms): 18 to 304 s each on 16 vCPUs (AMD EPYC, Intel Xeon).", "rev-vdW-DF2 single point on a slab, with a search for lower electronic states, 3 runs (54 to 67 atoms): 10 to 330 s each on 16 vCPUs (AMD EPYC, Intel Xeon).", "r²SCAN+rVV10 single point on a slab, with a search for lower electronic states, 2 runs (54 to 67 atoms): 64 to 227 s each on 16 vCPUs (AMD EPYC, Intel Xeon).", "optB88-vdW single point on a slab, with a search for lower electronic states, 2 runs (54 to 67 atoms): 23 to 75 s each on 16 vCPUs (AMD EPYC, Intel Xeon).", "RPBE single point on a slab, with a search for lower electronic states, 2 runs (54 to 67 atoms): 17 to 42 s each on 16 vCPUs (AMD EPYC, Intel Xeon).", "rev-vdW-DF2 force constants of an adsorbate by finite differences in the DFT code, 3 runs (67 atoms): 147 to 252 s each on 16 vCPUs (AMD EPYC)."]}